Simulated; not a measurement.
{"material": "amorphous In₄₉W₁₉Sn₁₈Zn₁₄ oxide", "nominal_atomic_percent": {"In": 17.47, "O": 64.35, "Sn": 6.42, "W": 6.77, "Zn": 4.99}, "how_its_cells_were_made": "The learned potential PET-MAD-S 1.6 cooled 6 melts of about 103 atoms (starting temperature 3100 to 3500 K) at 68 to 76 K/ps, with its pressure corrected to DFT's, to 45% of their starting temperature, and then to 300 K in a few ps. VASP, in r²SCAN+rVV10 without spin, then relaxed each glass's atoms and volume at 0 K. Springs kept the hot anions from pairing. So fast a quench leaves more disorder than a real glass has, and the composition may really crystallise or unmix.", "cell": "Number 5 of 6. One cell's values scatter about the glass's.", "atoms_in_the_cell": {"In": 18, "O": 67, "Sn": 7, "W": 7, "Zn": 5}, "structure": {"method": "A learned potential's quench, last relaxed in r²SCAN+rVV10 by our DFT code.", "cubic_cell_side_angstrom": 11.195, "positions_angstrom": {"In": [[7.46, 9.32, 0.5], [1.22, 0.41, 3.3], [6.78, 7.55, 8.81], [10.01, 9.67, 9.71], [7.23, 0.52, 2.97], [11.15, 6.47, 1.58], [9.51, 2.16, 9.43], [2.38, 7.84, 3.48], [7.92, 2.42, 5.85], [6.35, 1.59, 10.98], [9.34, 5.29, 3.81], [4.83, 0.55, 5.47], [3.81, 9.74, 9.1], [10.34, 9.44, 2.14], [3.61, 6.16, 9.16], [7.8, 8.08, 3.64], [1.03, 3.89, 10.57], [4.3, 10.59, 1.75]], "O": [[3.21, 10.07, 11.1], [11.14, 5.73, 10.9], [9.33, 2.36, 7.37], [9.47, 8.82, 0.34], [1.41, 6.13, 3.15], [10.79, 4.44, 2.49], [2.12, 9.75, 4.09], [8.24, 9.91, 2.58], [1.58, 6.59, 8.54], [10.49, 2.79, 0.24], [5.44, 11.0, 9.07], [6.52, 0.72, 6.75], [1.4, 4.3, 5.57], [8.14, 6.48, 4.87], [6.72, 2.31, 4.11], [8.34, 4.3, 2.16], [2.87, 4.24, 9.52], [9.51, 3.79, 5.23], [5.29, 11.12, 3.54], [3.39, 7.14, 11.02], [0.14, 0.01, 1.46], [0.11, 10.7, 6.5], [6.2, 10.95, 0.93], [1.01, 8.33, 1.77], [6.1, 4.97, 4.0], [4.11, 7.96, 8.1], [6.85, 3.93, 6.9], [1.8, 1.72, 9.97], [6.1, 8.63, 4.8], [6.47, 9.19, 7.44], [9.92, 1.98, 3.03], [10.68, 0.46, 9.63], [3.71, 7.36, 5.15], [8.27, 3.7, 10.15], [2.2, 10.5, 8.05], [1.98, 3.7, 1.26], [5.92, 6.73, 6.83], [8.21, 6.03, 8.76], [5.07, 5.62, 1.28], [3.56, 4.28, 3.4], [9.71, 7.32, 2.82], [7.98, 1.7, 1.21], [4.25, 1.54, 10.98], [4.38, 2.6, 5.03], [7.87, 9.41, 9.49], [6.63, 7.78, 1.83], [5.3, 2.75, 1.92], [8.51, 0.53, 4.9], [7.74, 0.84, 9.48], [10.41, 8.2, 8.24], [8.82, 10.72, 7.34], [3.67, 2.04, 7.39], [9.09, 8.9, 5.34], [0.84, 9.55, 10.29], [10.87, 3.94, 8.86], [4.02, 8.36, 2.15], [5.61, 5.8, 9.37], [5.72, 2.9, 9.42], [2.67, 0.62, 5.34], [10.71, 10.5, 4.01], [4.16, 9.86, 6.31], [2.66, 0.68, 1.76], [5.8, 8.18, 10.67], [1.49, 2.33, 3.94], [10.65, 5.83, 6.72], [1.24, 8.13, 6.13], [0.85, 2.15, 7.01]], "Sn": [[10.81, 3.7, 6.77], [1.44, 0.11, 11.16], [2.06, 10.06, 6.1], [2.43, 2.56, 5.85], [6.92, 4.39, 8.84], [3.74, 2.44, 9.28], [1.51, 4.16, 3.22]], "W": [[5.2, 3.52, 3.57], [9.68, 10.51, 5.6], [5.0, 8.14, 6.1], [7.06, 10.84, 8.17], [9.35, 2.88, 1.68], [5.01, 7.29, 0.96], [0.38, 7.18, 7.4]], "Zn": [[6.89, 5.45, 5.77], [3.43, 2.51, 1.24], [0.81, 0.69, 8.22], [9.63, 5.29, 9.8], [1.96, 8.38, 0.08]]}}, "density": {"method": "The volume that VASP's r²SCAN+rVV10 gave after the learned potential's quench.", "known_error": "It was 4% from the measured density (root mean square) in 45 oxide glasses and dense films.", "g_per_cm3": 6.61}, "thermal_conductivity": {"method": "Calculated by the harmonic theory of Allen and Feldman, in r²SCAN+rVV10 without spin, by our plane-wave PAW DFT code. That relaxed the cell's atoms again at its volume, to 0.003 eV/Å, and found its force constants by perturbation theory, at 500 eV and Γ. They were interpolated to 4×4×4 wavevectors, with the long-ranged forces of the Born charges. A mode's diffusivity sums its couplings to the others by the heat flux, and we gave that sum's delta function a Gaussian's standard deviation of 0.96 meV, which is four spacings of the lower half of the modes. The modes have Bose–Einstein statistics, and the structure is frozen at every temperature. Anharmonicity, the long free paths of sound waves, any electrons' heat and a film's interfaces are left out.", "known_error": "It usually reads low, and it failed its check on films. For about 55 bulk oxide glasses at room temperature, it gave a median 0.8 of the measured value, and 0.65 to 1.1 for eight in ten. About a quarter of those were measured as diffusivities, which we multiplied by our own heat capacities. For 19 oxide and nitride films the median was 0.8 too, but that range was 0.5 to 1.6, and it predicted the changes between one laboratory's films no better than assuming none. In–Zn and In–Ga–Zn oxides read 0.45 to 0.75, and no oxide of Hf or Zr could be checked. Other temperatures are nearly unchecked, and the cold values can be much lower still, as Si₃N₄'s was at 100 K.", "at_300_k_w_per_m_k": 0.666, "along_x_y_and_z_at_300_k_w_per_m_k": [0.732, 0.593, 0.673], "by_temperature_w_per_m_k": {"100 K": 0.391, "150 K": 0.502, "200 K": 0.577, "250 K": 0.629, "300 K": 0.666, "400 K": 0.712, "500 K": 0.738, "600 K": 0.753}}, "dielectric_response": {"method": "Perturbation theory in r²SCAN+rVV10 by our DFT code, on a shifted 2×2×2 mesh, with the ions' part from the harmonic modes at Γ. One soft mode can dominate that part in a cell.", "known_error": "These weren't themselves checked against measurements. In 356 oxide cells both constants were a median 2% above those of a method in VASP, whose static constant erred by about 25% against measured oxides. That one was 1.6 to 1.8 times too high for five of nine films with much La or Zr, and only 0.4 to 0.6 of the four highest measured constants, those of Nb₂O₅, SrTa₂O₆, LaLuO₃ and a bismuth borate.", "electronic_dielectric_constant": 4.18, "static_dielectric_constant": 17.9, "mean_born_charges_e": {"In": 3.43, "O": -2.09, "Sn": 4.1, "W": 5.58, "Zn": 2.13}}, "run_times": ["r²SCAN+rVV10 relaxation, perturbation theory with a field and Allen–Feldman sums in our DFT code (104 atoms): 757 s on 16 vCPUs (AMD EPYC)."]}